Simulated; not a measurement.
{"fragment": "Si3H8", "formula": "Si3H8", "covered_by": "N(CH3)2*, 5 in the cell, or 4.0 a nm²", "face": "tetragonal MoSi₂(112)", "about": "Part of a network of reactions for the thermal atomic layer deposition of MoSi2 on itself. The slab was cut from the crystal at rev-vdW-DF2's lattice (a = 3.215, c = 7.867 Å), and is 8.3 Å thick, with its lowest 57% of atoms held and Si outermost. In rev-vdW-DF2 it had the lowest surface energy of 19 endings of 9 low-index faces that aren't polar, each in its smallest cell, at chemical potentials midway between those of the film's equilibria with its two neighbouring solids. In rev-vdW-DF2's tests of this slab with Cl, CO and an adatom, a finer k-mesh than the energies' moved an energy of adsorption by up to 0.02 eV (1.8%), a wider cell (where the site was the same) by 0.03 eV (2.3%), and more held layers by 0.09 eV (7.4%), where the percentages are of those energies' mean size. Its outer atoms shift off their symmetric places, in patterns that lie within 0.02 eV a cell of one another. The film is taken to be this form of the crystal, though it may grow in another, or be amorphous.", "method": "Plane-wave PAW DFT in our DFT code. rev-vdW-DF2 made the structures and vibrations, from starts that learned potentials proposed, and r²SCAN+rVV10, optB88-vdW and RPBE are single points on those structures. optB88-vdW is close kin to rev-vdW-DF2, so their agreement shows little. RPBE has no dispersion, so it binds large fragments too weakly, to the slab and to each other. A star marks what is adsorbed. Energies are electronic, with no zero-point energy unless they say so. PET-MAD ran with D3 dispersion. The slab is Mo24Si60, with its lowest 48 atoms held, in a cell of 1.24 nm² by 30 Å, with a dipole correction. Its k-mesh is 2×2 shifted for structures and 3×3 for energies, which are extrapolated from a Gaussian smearing of 0.2 eV. Each energy had a search for lower electronic states. rev-vdW-DF2's also tested for a magnet, and the other methods have spin only where it found one. In a bond or a structure the slab's atoms are marked (s) and the layer's (l), and z is from the slab's highest atom under the layer alone. Atoms count as bonded within 1.22 times the sum of their covalent radii plus 0.1 Å, and hollows of different stacking aren't told apart. Wavenumbers are with the slab held still, so by the reduced mass the stretch of a bond to one of its atoms is too low, by up to about half where that atom is much the lighter. The layer is held still too, so the stretch of a heavy atom's bond to one of its light atoms can be several times too low. The layer's copies are spectators, and whatever the equation names is added to them. Every structure has that same count, which stay whole on the slab but are arranged anew, and its energy is taken against the layer alone, as its own search arranged it, which needn't be the lowest way. What is added can squeeze the spectators into the rest of a small cell, which can cost more than on a wide face at this coverage. Only a metal atom that is added, bare or in a complex, may bond to spectators, and not if one of its ligands is their like. Any other bond to one counts as another species, and so as another step. Whether such a layer would form, or last at a process's temperature, isn't tested here.", "the_layer_alone_in_rev-vdW-DF2": {"copies_by_their_bonds": {"N to 1 Si": 5}}, "known_errors": ["Against 9 binding energies of H, O and small molecules on Ru, Rh and Ir, derived from measurements, the mean absolute error was 0.33 eV (29% of the mean size) in rev-vdW-DF2, 0.49 (43%) in r²SCAN+rVV10, 0.33 (29%) in optB88-vdW and 0.29 (25%) in RPBE. In rev-vdW-DF2, all of them were too strong. RPBE's error is mostly that of NH₃ and two alkanes, which it binds too weakly or not at all. In rev-vdW-DF2, 7 differences between them of over 0.2 eV (0.61 on average) were 25% off, and 100% had the right sign. So rev-vdW-DF2 missed our pass mark (0.2 eV and 25%, with differences under 50% off and 85% right in sign). Trends between faces are barely tested. No measured case had a halogen, a precursor or a large ligand, or was on Mo or a compound.", "That check is of clean faces. Among spectators only two values were checked, water's binding among O on Ru and CO's barrier to burning among O on Rh (with 0.44 of a layer, against the measured 0.5), and the mean absolute error was 0.18 eV (20% of the mean size) in rev-vdW-DF2, 0.33 (37%) in r²SCAN+rVV10, 0.18 (21%) in optB88-vdW and 0.27 (30%) in RPBE. These are too few for a pass.", "A lower arrangement may exist. A fragment that is no step's reactant has seldom had such a start.", "Of 161 random states and tops on covered faces, a search twice as long from another seed found one lower by over 0.1 eV for 29 (18%), by 1.12 eV at most, and only a higher one for 25. It found one for 1 of the 2 that had none.", "In 14 random cases with no spin in the narrower cells, VASP's r²SCAN+rVV10 gave the saddles' heights over their two ends within 0.008 eV of this program's on average (1.0% of their mean size), and 0.04 eV at worst."], "search": "The learned potential PET-MAD relaxed 56 starts, and then 48 changes to the lowest. The starts brought the free molecule down onto the layer or into a hole in it, or took its poses from the clean face, so a lower form may lie behind a barrier. Another learned potential relaxed the lowest again. DFT relaxed 5 of the proposed structures.", "reaction": "Si3H8(g) → Si3H8*", "its_energy_eV": {"covered": {"rev-vdW-DF2": -0.44, "r²SCAN+rVV10": -0.47, "optB88-vdW": -0.61, "RPBE": 0.35, "range": "0.96 eV, 205% of their mean size (0.17 eV without RPBE)", "signs": "differ, but only by RPBE's"}, "clean": {"rev-vdW-DF2": -0.55, "r²SCAN+rVV10": -0.53, "optB88-vdW": -0.64, "RPBE": 0.28}}, "rise_from_the_clean_face_eV": {"rev-vdW-DF2": 0.1, "r²SCAN+rVV10": 0.05, "optB88-vdW": 0.03, "RPBE": 0.07, "range": "0.07 eV, of values near zero (0.07 eV without RPBE)", "signs": "too near zero to tell"}, "in_rev-vdW-DF2": {"bonded": "it lies clear of the slab", "bonded_on_the_clean_face": "no bond to the slab", "bonds_to_the_slab_Å": "none, and the nearest contact is 3.22 Å", "own_bonds_Å": {"Si1–H2": 1.49, "Si1–H3": 1.5, "Si1–H4": 1.5, "Si1–Si5": 2.35, "Si5–H6": 1.5, "Si5–H7": 1.5, "Si5–Si8": 2.35, "Si8–H9": 1.5, "Si8–H10": 1.5, "Si8–H11": 1.5}, "bader_charge_e": 0.0, "bader_charges_e": {"Si1": 1.94, "Si5": 1.26, "Si8": 1.94}, "work_function_eV": {"the_layer_alone": 3.76, "with_it": 3.86}, "wavenumbers_cm-1": "36 39 46 56 73 86 124 160 186 320 365 419 438 449 547 577 687 691 838 858 895 915 917 920 922 2119 2120 2132 2141 2146 2150 2152 2166", "to_the_nearest_spectators_Å": ["Si5–H(l) 3.16", "Si8–H(l) 3.19", "H11–H(l) 3.57"], "structure_Å": "Si1 0.00 0.00 5.62; H2 0.24 -0.65 4.30; H3 -1.47 0.20 5.79; H4 0.47 -0.92 6.70; Si5 1.11 2.06 5.81; H6 0.95 2.52 7.23; H7 2.58 1.87 5.57; Si8 0.30 3.77 4.42; H9 0.63 3.53 2.98; H10 0.90 5.08 4.83; H11 -1.19 3.88 4.55; H(l) 1.70 1.23 2.82; H(l) -1.00 5.64 2.18; H(l) -4.45 3.28 3.25"}, "run_times": ["a search for a fragment's layers with the learned potential PET-MAD (165 atoms): 3,953 s on 16 vCPUs (AMD EPYC).", "anneals by molecular dynamics, and relaxations with a learned potential, and not DFT (129 atoms): 100 s on one shared H100.", "relaxations with a learned potential, and not DFT, 2 runs (129 to 140 atoms): 2 s each on one shared H100.", "rev-vdW-DF2 relaxation of a slab in our DFT code, 9 runs (129 to 140 atoms): 160 to 564 s each on 16 vCPUs (AMD EPYC, Intel Xeon).", "rev-vdW-DF2 single point on a slab in our DFT code, with a search for lower electronic states, 4 runs (129 to 140 atoms): 21 to 395 s each on 16 vCPUs (AMD EPYC, Intel Xeon).", "a search for a fragment's poses with the learned potential PET-MAD (95 atoms): 628 s on 16 vCPUs (AMD EPYC).", "a search for a fragment's poses among spectators with the learned potential PET-MAD (140 atoms): 833 s on 16 vCPUs (AMD EPYC).", "r²SCAN+rVV10 single point on a slab in our DFT code, with a search for lower electronic states, 2 runs (129 to 140 atoms): 165 to 206 s each on 16 vCPUs (AMD EPYC, Intel Xeon).", "optB88-vdW single point on a slab in our DFT code, with a search for lower electronic states, 2 runs (129 to 140 atoms): 59 to 72 s each on 16 vCPUs (AMD EPYC).", "RPBE single point on a slab in our DFT code, with a search for lower electronic states, 2 runs (129 to 140 atoms): 43 to 71 s each on 16 vCPUs (AMD EPYC, Intel Xeon).", "rev-vdW-DF2 force constants of an adsorbate by finite differences in our DFT code, 2 runs (140 atoms): 447 to 488 s each on 16 vCPUs (AMD EPYC)."]}